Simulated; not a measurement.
{"step": "CHCHCHCH* → CHCHCCH* + H*", "face": "HfN(100)", "about": "Part of a network of reactions for the thermal atomic layer deposition of HfN on itself. The slab was cut from the crystal at rev-vdW-DF2's lattice (a = 4.529 Å), and is 6.9 Å thick, with its lowest 50% of atoms held and Hf and N outermost. In rev-vdW-DF2 it had the lowest surface energy of 6 endings with the film's own formula, of 6 low-index faces that aren't polar, each in its smallest cell. In rev-vdW-DF2's tests of this slab with Cl, CO and an adatom, a finer k-mesh than the energies' moved an energy of adsorption by up to 0.02 eV (1.1%), a wider cell (where the site was the same) by 0.01 eV (0.6%), and more held layers by 0.07 eV (3.0%), where the percentages are of those energies' mean size. Its low work function can bring the program's warning of density in the vacuum, but 7.5 Å more vacuum moved the energies of NH₃, NH₂ and Br by at most 0.001 eV (0.1% of their binding). Vibrations are taken on a rigid slab, so by the reduced mass the stretch of a bond to one of its N, other than H's, can be a quarter or more too low.", "method": "Plane-wave PAW DFT in our DFT code. rev-vdW-DF2 made the structures and vibrations, from starts that learned potentials proposed, and r²SCAN+rVV10, optB88-vdW and RPBE are single points on those structures. optB88-vdW is close kin to rev-vdW-DF2, so their agreement shows little, and RPBE has no dispersion, so it binds large fragments too weakly. A star marks what is adsorbed. Each fragment is alone in its cell on a clean face, where a film that grows is crowded and rough. Energies are electronic, with no zero-point energy unless they say so. The slab is Hf40N40, with its lowest 40 atoms held, in a cell of 1.03 nm² by 25 Å, with a dipole correction. Its k-mesh is 2×2 shifted for structures and 3×3 for energies, which are extrapolated from a Gaussian smearing of 0.2 eV. Each energy had a search for lower electronic states. rev-vdW-DF2's also tested for a magnet, and the other methods have spin only where it found one. Wavenumbers are with the slab held still, so by the reduced mass the stretch of a bond to one of its atoms is too low, by up to about half where that atom is much the lighter. Reactants and products are each at their lowest found, and apart, from runs that aren't among those timed here. Atoms count as bonded within 1.22 times the sum of their covalent radii plus 0.1 Å, and hollows of different stacking aren't told apart.", "search": "The learned potential PET-MAD began 18 scans and 40 guesses with the bonds half made, and refined the lowest, which it also tried at 24 other places. Another learned potential climbed from 32 copies of the lowest tops. DFT tried 1 of the lowest paths, and a lower one may exist. Moves between sites and conformers are taken to be faster than the step. One calculator jumped between all these structures, which is the likely cause of any warning on its trajectory's energy.", "known_errors": ["Against 15 barriers of small molecules on Ru, Rh, Ir and NiAl, derived from measurements (three are those of functionals that match molecular beams, one of them RPBE), the mean absolute error was 0.41 eV (46% of the mean size) in rev-vdW-DF2, 0.50 (55%) in r²SCAN+rVV10, 0.35 (39%) in optB88-vdW and 0.16 (18%) in RPBE. On average rev-vdW-DF2 put the 7 from the gas 0.56 eV (77%) too low, the 5 splittings on the surface 0.29 eV (31%) too low and the 3 recombinations 0.28 eV (22%) too high. In rev-vdW-DF2, 29 differences between them of over 0.2 eV (0.87 on average) were 58% off, and 86% had the right sign. So rev-vdW-DF2 missed our pass mark (0.2 eV and 25%, with differences under 50% off and 85% right in sign). RPBE met it. Trends between faces are barely tested. No measured case had a halogen, a precursor or a large ligand, or was on Mo or a silicide.", "A random 162 steps were searched again on PET-MAD alone, about three times as hard and from another seed. In rev-vdW-DF2 its top was over 0.1 eV lower (about 14% of a typical barrier) in 24, and that much higher in 11. Only 10 of the lower ones were converged saddles that lead to the products, and those were at most 0.5 eV lower.", "As a test of the program alone, VASP made r²SCAN+rVV10 single points on the same structures for 1099 steps of smaller fragments without spin. Its barriers differed from our DFT code's by a mean 0.004 eV (0.6% of their mean size), and by at most 0.03."], "outcome": "The top is a saddle that was converged on DFT's forces, with a negative curvature along its mode. DFT relaxations from its two sides gave the structures before and after it. Those could stop at 0.05 eV/Å, so either may be a shelf and no true minimum.", "top_above_the_reactants_eV": {"rev-vdW-DF2": 1.35, "r²SCAN+rVV10": 1.31, "optB88-vdW": 1.32, "RPBE": 1.25, "range": "0.10 eV, 8% of their mean size (0.04 eV without RPBE)"}, "reaction_energy_eV": {"rev-vdW-DF2": 0.56, "r²SCAN+rVV10": 0.42, "optB88-vdW": 0.45, "RPBE": 0.38, "range": "0.18 eV, 40% of their mean size (0.14 eV without RPBE)", "signs": "agree"}, "rates": {"about": "By transition-state theory, at kT/h over the highest in free energy of the top and the two sides, with no tunnelling, diffusion or count of equivalent paths. Where two fragments meet, a constant is per site, and is to be multiplied by both coverages. The adsorbate's atoms vibrate harmonically on a rigid slab, with imaginary modes and those under 50 cm⁻¹ raised to that, which understates the entropy of what is loosely bound.", "°C": [200, 300, 400], "forward": {"rev-vdW-DF2_zero_point_change_to_the_top_eV": -0.18, "rev-vdW-DF2_prefactor_over_the_top_at_300_°C_per_s": "1.6e+13", "log10_rate_constant_per_s": {"rev-vdW-DF2": [0.7, 2.9, 4.5], "r²SCAN+rVV10": [1.1, 3.3, 4.8], "optB88-vdW": [1.0, 3.2, 4.8], "RPBE": [1.8, 3.8, 5.3], "range": [1.1, 0.9, 0.8], "range_without_RPBE": [0.4, 0.4, 0.3]}}, "backward": {"rev-vdW-DF2_zero_point_change_to_the_top_eV": 0.0, "rev-vdW-DF2_prefactor_over_the_top_at_300_°C_per_s": "4.8e+12", "log10_rate_constant_per_s": {"rev-vdW-DF2": [4.2, 5.7, 6.8], "r²SCAN+rVV10": [3.1, 4.8, 5.9], "optB88-vdW": [3.4, 5.0, 6.2], "RPBE": [3.4, 5.0, 6.2], "range": [1.1, 0.9, 0.9], "range_without_RPBE": [1.1, 0.9, 0.9]}}}, "in_rev-vdW-DF2": {"apart": {"CHCHCHCH*": "C to 2 Hf (×2); C to 1 Hf (×2)", "CHCHCCH*": "C to 1 Hf (×2); C to 2 Hf (×2)", "H*": "H to 1 Hf"}, "along_the_path": {"before": {"eV_against_the_top_on_the_structures_mesh": -0.57, "parting_C5–H6_Å": 1.13, "bonded": "C to 1 Hf (×2); H to 1 Hf"}, "top": {"eV_against_the_top_on_the_structures_mesh": 0.0, "parting_C5–H6_Å": 1.5, "bonded": "C to 2 Hf (×2); C to 1 Hf (×2); H to 1 Hf"}, "after": {"eV_against_the_top_on_the_structures_mesh": -0.65, "parting_C5–H6_Å": 2.72, "bonded": "C to 2 Hf (×2); C to 1 Hf (×2); H to 2 Hf"}}, "at_the_top": {"bonds_to_the_slab_Å": {"C1–Hf(s)": [2.31, 2.84], "C3–Hf(s)": [2.66], "C5–Hf(s)": [2.26, 2.38], "H6–Hf(s)": [1.98], "C7–Hf(s)": [2.12]}, "own_bonds_Å": {"C1–H2": 1.11, "C1–C3": 1.37, "C3–H4": 1.1, "C3–C5": 1.49, "C5–C7": 1.39, "C7–H8": 1.1}, "bader_charge_e": -1.89, "bader_charges_e": {"C1": -0.48, "H2": -0.03, "C3": -0.13, "H4": 0.01, "C5": -0.45, "H6": -0.26, "C7": -0.56, "H8": 0.0}, "work_function_eV": {"clean": 2.87, "with_it": 3.51}, "d_band_centre_of_the_bonded_atoms_when_clean_eV": 1.44, "largest_move_of_a_slab_atom_Å": 0.45, "wavenumbers_cm-1": "791i 122 152 235 300 338 405 425 560 625 670 731 890 952 965 1035 1158 1288 1321 1338 1445 2863 2939 2997", "structure_Å": "C1 0.00 0.00 2.13; H2 -0.15 -0.88 2.78; C3 0.90 0.87 2.68; H4 1.34 0.65 3.67; C5 1.47 2.08 2.02; H6 2.86 1.56 1.84; C7 1.31 3.41 2.39; H8 0.99 3.69 3.41; Hf(s) -1.00 -0.28 0.06; Hf(s) 1.99 0.77 0.25; Hf(s) 1.07 3.66 0.30"}}, "run_times": ["a search for a fragment's poses with the learned potential PET-MAD (88 atoms): 528 s on 16 vCPUs (AMD EPYC).", "a search for a step's saddles with the learned potential PET-MAD (88 atoms): 651 s on 16 vCPUs (Intel Xeon).", "rev-vdW-DF2 search for a saddle and its ends in our DFT code, with the learned potential PET-MAD choosing the steps (88 atoms): 624 s on 16 vCPUs (AMD EPYC).", "rev-vdW-DF2 relaxation of a slab in our DFT code (80 atoms): 41 s on 16 vCPUs (AMD EPYC).", "rev-vdW-DF2 single point on a slab in our DFT code, with a search for lower electronic states, 3 runs (80 to 88 atoms): 50 to 651 s each on 16 vCPUs (AMD EPYC, Intel Xeon).", "r²SCAN+rVV10 single point on a slab in our DFT code, with a search for lower electronic states, 2 runs (80 to 88 atoms): 185 to 730 s each on 16 vCPUs (AMD EPYC, Intel Xeon).", "optB88-vdW single point on a slab in our DFT code, with a search for lower electronic states, 2 runs (80 to 88 atoms): 68 to 179 s each on 16 vCPUs (AMD EPYC, Intel Xeon).", "RPBE single point on a slab in our DFT code, with a search for lower electronic states, 2 runs (80 to 88 atoms): 60 to 90 s each on 16 vCPUs (AMD EPYC, Intel Xeon).", "searches for saddles and their ends with a learned potential, and not DFT (88 atoms): 20 s on one shared H100.", "rev-vdW-DF2 force constants of an adsorbate by finite differences in our DFT code, 2 runs (88 atoms): 617 to 1,320 s each on 16 vCPUs (AMD EPYC, Intel Xeon)."]}